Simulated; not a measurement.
{"formula": "CuSn2", "space_group": "I4/mcm", "property": "Mössbauer parameters", "of": {"nucleus": "119Sn"}, "method": {"name": "r²SCAN", "program": "dft", "known_error": "In our tests its isomer shifts missed 27 measured ones by 0.12 mm/s on average, and its splittings were typically a quarter off, and too large for tin(II)."}, "notes": ["The parameters are for atoms at rest. Velocities are for the γ ray of 23.87 keV. The splitting has the sign of eQVzz, for the excited level's tabulated quadrupole moment Q of −132 mb (Stone, IAEA, INDC(NDS)-0833, 2021).", "The isomer shift is against CaSnO₃ or SnO₂, from the density at the nucleus by a straight line that is fitted to the measured shifts of 27 sites. How well it ranks similar crystals hasn't been tested.", "Spin–orbit coupling is left out, which can move the gradients at and beside Sn. In our tests it moved some heavy elements' by next to nothing, and Bi's in Bi₂Se₃ by over half.", "The remaining notes are on the crystal's structure and ground state.", "r²SCAN puts grey tin, the reference for Sn, about 0.1 eV per atom too far below white tin, the metal (against the real difference in Mehl et al., arXiv:2010.07168). So a metal's formation energy can be about 0.1 eV too high for each Sn atom, as our fit to measured intermetallics also finds, with a wide scatter. That changes its energy above the hull only where elemental Sn is a competing phase."], "caution": "The crystal's structure or ground state is in some doubt; see the notes after the results.", "structure": {"cell": {"a": 6.774, "c": 5.434}, "sites": [["Cu", "4a", 0, 0, 0.25], ["Sn", "8h", 0.164, 0.664, 0]], "relaxed_in": "r²SCAN", "starting_structure": "a calculated one from the Alexandria database"}, "values": {"sites": {"Sn": {"isomer_shift_mm_per_s": 2.66, "quadrupole_splitting_mm_per_s": 0.34, "Vzz_1e21_V_per_m2": -4.11, "asymmetry": 0.22, "Vzz_axis": "at right angles to c"}}}, "ground_state": {"method": "r²SCAN", "program": "dft", "energy_above_hull_meV_per_atom": 156, "magnetic_order": "none"}, "notes_on_the_results": {"notes": ["At Sn, a coarser mesh of k-points changes the quadrupole splitting by 0.04 mm/s.", "By Löwdin's projections, Sn's valence shell holds 1.67 s and 2.55 p electrons, of which the p orbital along the axis of Vzz holds 0.95 electrons, and the two across it 0.80 each on average. These counts move charge from anions to cations, so they compare only between sites with like neighbours, and to about 0.03 electron. In our tests an imbalance of under 0.2 electron followed the gradient poorly. In a few test crystals an s electron was worth about +3.6 mm/s of shift, and a p electron −0.4.", "The remaining notes are on the crystal's structure and ground state.", "Another structure of this formula, one from Alexandria in space group R-3m, lies 63 meV per atom below the crystal."]}, "run_times": {"this_property": ["r²SCAN single point with electric field gradients (6 atoms, 15×15×15 k-mesh): 19 s on 16 vCPUs (Intel Xeon).", "r²SCAN single point with electric field gradients (6 atoms, 1,536 k-points): 24 s on 4 vCPUs (Intel Xeon).", "r²SCAN single point (6 atoms, 9×9×9 k-mesh): 32 s on 4 vCPUs (Intel Xeon).", "Together these used 8.8 vCPU-minutes."]}}